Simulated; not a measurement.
{"material": "amorphous La₀.₆Y₀.₄O₁.₅ on 4H-SiC", "family": "amorphous insulators on GaN and silicon carbide", "design": {"channel": "4H-SiC", "host": "La", "guest": "Y", "share": 0.4, "nitrogen": 0}, "what": "band alignment of amorphous La₀.₆Y₀.₄O₁.₅ on 4H-SiC(0001)", "method": "The line-up is the mean of 10 stacks in r²SCAN, and the insulator's edges are the median of 6 vibrating cells in dielectric-dependent PBE0. All were quenched with the learned potential PET-MAD. The channel's edges are HSE06's, with spin–orbit coupling. The code is our DFT code, but for the channel's lattice and spin–orbit shift and the permittivity, which are VASP's. The interfaces are abrupt, with no interlayer. A stack has a gap if r²SCAN gives it over 0.3 eV at its one k-point. The others are averaged in, and the barriers are unsound if they are the majority. The optical permittivity is from r²SCAN in VASP.", "check_against_measurements": {"summary": "Barriers for holes were compared with 18 photoemission values from three groups, mostly of simple oxides on GaN. A change of insulator within one group's values was 0.63 eV off, against 1.03 eV for predicting no change, but among the metal oxides alone it was hardly better than predicting no change. Barriers for electrons failed the same check (1.6 eV off, no better than no change), and oxynitrides, the interface's own dipole and the other properties are unchecked.", "properties": {"barrier for holes": {"bar": "missed, with an error in a change of 0.63 eV, where 0.5 was allowed and predicting no change gives 1.03", "least_change_taken_as_resolved": "0.65 eV"}}, "failed": {"barrier for electrons": "an error in a change of 1.63 eV, against a bar of 0.50 and 1.60 for predicting no change"}}, "known_limit": "Against 12 measured cases on GaN and SiC, ten of this method's conduction edges were within about 0.8 eV, as often high as low. MgO's was about 3 eV too low, and that of an oxide of Al and Ti 1.5 eV too high. So a change in the barrier for electrons between insulators was no better than predicting none.", "caveats": ["By our own rule, a cell is partly crystallised if its cations' strongest Bragg peak is over half a perfect crystal's. Glassy ones have 0.15 to 0.4 of it, and some lie between.", "The hybrid's gaps of these glasses can miss those of real films by about 2 eV either way. Silica's is 9.9 eV against a measured 8.9 (Afanas'ev and Stesmans, 2000), and MgO's barriers on GaN are 2.3 eV for holes and 0.1 for electrons, against a measured 1.2 and 2.8 (Supardan and colleagues, 2019)."], "caution": "Some of these results are doubtful; see the notes after them.", "percent_of_stacks_with_a_gap": 100.0, "channel_gap_ev": 3.137, "values": {"electron_barrier_ev": 0.039, "hole_barrier_ev": 2.122, "insulator_gap_ev": 5.298, "density_g_cm3": 5.684, "optical_permittivity": 4.064}, "standard_errors_of_sampling": {"electron_barrier_ev": 0.197, "hole_barrier_ev": 0.165, "insulator_gap_ev": 0.138, "density_g_cm3": 0.049, "optical_permittivity": 0.046}, "partly_crystallised_but_counted_with_the_rest": {"stacks": "5 of 10", "cells_of_the_glass": "1 of 6"}, "definitions": "The barrier for holes is the channel's valence edge less the insulator's, and that for electrons is the insulator's conduction edge less the channel's. By our own rule, the glass's valence edge passes over one filled level for every 20 anions, which in oxides usually puts it 0.2 to 0.7 eV under the highest, and with nitrogen can put it further. Its conduction edge passes over up to as many empty levels that are spread over fewer than ten atoms.", "notes_on_the_results": {"caveats": ["Half or more of this design's stacks partly crystallised, so its mean barriers aren't those of a wholly amorphous insulator."]}, "run_times": ["r²SCAN and HSE06 on the channel's crystal in our DFT code (8 atoms): 8 s on 16 vCPUs (Intel Xeon).", "melt, quench and vibrations of the glass with PET-MAD, 6 runs (95 atoms): 1,026 to 1,241 s each on 4 vCPUs (AMD EPYC, Intel Xeon).", "r²SCAN relaxation of the glass in our DFT code, 6 runs (95 atoms): 117 to 526 s each on 16 vCPUs (AMD EPYC).", "levels of the glass in our DFT code, once with HSE06 and twice with dielectric-dependent PBE0, 6 runs (95 atoms): 269 to 451 s each on 16 vCPUs (AMD EPYC).", "melt and quench of the insulator on the channel with PET-MAD, 10 runs (265 atoms): 1,168 to 1,535 s each on 16 vCPUs (AMD EPYC).", "r²SCAN relaxation of the stack in our DFT code, 10 runs (361 atoms): 256 to 738 s each on 16 vCPUs (AMD EPYC, Intel Xeon)."]}